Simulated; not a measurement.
{"step": "Ti(N(CH3)2)2Cl2* → Ti(N(CH3)2)2Cl* + Cl*", "face": "C54-TiSi₂(131)", "about": "Part of a network of reactions for the thermal atomic layer deposition of TiSi2 on itself. The slab was cut from the crystal at rev-vdW-DF2's lattice (a = 4.805, b = 8.267, c = 8.541 Å), and is 7.5 Å thick, with its lowest 50% of atoms held and Si and Ti outermost. In rev-vdW-DF2 its surface energy is 10% above that of the lowest face that was tried, (111), at chemical potentials midway between those of the film's equilibria with its two neighbouring solids. In rev-vdW-DF2's tests of this slab with Cl, CO and an adatom, a finer k-mesh than the energies' moved an energy of adsorption by up to 0.01 eV (0.8%), a wider cell (where the site was the same) by 0.008 eV (0.5%), and more held layers by 0.01 eV (0.7%), where the percentages are of those energies' mean size. By rev-vdW-DF2's static energies this ending would take up more Si even at the film's Si-poor limit, so a lone fragment here binds to a face that would probably be partly covered. The film is taken to be this form of the crystal, though it may grow in another, or be amorphous.", "method": "Plane-wave PAW DFT in our DFT code. rev-vdW-DF2 made the structures and vibrations, from starts that learned potentials proposed, and r²SCAN+rVV10, optB88-vdW and RPBE are single points on those structures. optB88-vdW is close kin to rev-vdW-DF2, so their agreement shows little, and RPBE has no dispersion, so it binds large fragments too weakly. A star marks what is adsorbed. Each fragment is alone in its cell on a clean face, where a film that grows is crowded and rough. Energies are electronic, with no zero-point energy unless they say so. The slab is Ti24Si48, with its lowest 36 atoms held, in a cell of 1.11 nm² by 25 Å, with a dipole correction. Its k-mesh is 2×2 shifted for structures and 3×3 shifted for energies, which are extrapolated from a Gaussian smearing of 0.2 eV. Each energy had a search for lower electronic states. rev-vdW-DF2's also tested for a magnet, and the other methods have spin only where it found one. Wavenumbers are with the slab held still, so by the reduced mass the stretch of a bond to one of its atoms is too low, by up to about half where that atom is much the lighter. Reactants and products are each at their lowest found, and apart, from runs that aren't among those timed here. For a metal complex that any cycle doses, a whole silane, H2, O2, O3 and N2O, that is only among the forms in which it lands from the gas. Free molecules and solids were relaxed in rev-vdW-DF2 too, in cells and meshes of their own, and each method has one cutoff for them and the slab. Atoms count as bonded within 1.22 times the sum of their covalent radii plus 0.1 Å, and hollows of different stacking aren't told apart.", "search": "The learned potential PET-MAD began 18 scans and 40 guesses with the bonds half made, and refined the lowest, which it also tried at 24 other places. Another learned potential climbed from 32 copies of the lowest tops. DFT tried 3 of the lowest paths, and a lower one may exist. Moves between sites and conformers are taken to be faster than the step. One calculator jumped between all these structures, which is the likely cause of any warning on its trajectory's energy.", "known_errors": ["Against 15 barriers of small molecules on Ru, Rh, Ir and NiAl, derived from measurements (three are those of functionals that match molecular beams, one of them RPBE), the mean absolute error was 0.41 eV (46% of the mean size) in rev-vdW-DF2, 0.50 (55%) in r²SCAN+rVV10, 0.35 (39%) in optB88-vdW and 0.16 (18%) in RPBE. On average rev-vdW-DF2 put the 7 from the gas 0.56 eV (77%) too low, the 5 splittings on the surface 0.29 eV (31%) too low and the 3 recombinations 0.28 eV (22%) too high. In rev-vdW-DF2, 29 differences between them of over 0.2 eV (0.87 on average) were 58% off, and 86% had the right sign. So rev-vdW-DF2 missed our pass mark (0.2 eV and 25%, with differences under 50% off and 85% right in sign). RPBE met it. Trends between faces are barely tested. No measured case had a halogen, a precursor or a large ligand, or was on Mo or a silicide.", "In all 26 whole reactions that were checked against tabulated enthalpies (of metal halides, carbonyls and RuO₄), all four methods put the way from the gaseous precursor to the film too far uphill, by a mean 1.6 to 1.9 eV a molecule (47% to 57% of the mean size). Their spread doesn't show this error, and how it's shared among the steps is unknown.", "A random 162 steps were searched again on PET-MAD alone, about three times as hard and from another seed. In rev-vdW-DF2 its top was over 0.1 eV lower (about 14% of a typical barrier) in 24, and that much higher in 11. Only 10 of the lower ones were converged saddles that lead to the products, and those were at most 0.5 eV lower.", "As a test of the program alone, VASP made r²SCAN+rVV10 single points on the same structures for 1099 steps of smaller fragments without spin. Its barriers differed from our DFT code's by a mean 0.004 eV (0.6% of their mean size), and by at most 0.03."], "outcome": "The top is a saddle that was converged on DFT's forces, with a negative curvature along its mode. DFT relaxations from its two sides gave the structures before and after it. Those could stop at 0.05 eV/Å, so either may be a shelf and no true minimum.", "top_above_the_reactants_eV": {"rev-vdW-DF2": 0.52, "r²SCAN+rVV10": 0.64, "optB88-vdW": 0.49, "RPBE": 0.33, "range": "0.31 eV, 63% of their mean size (0.15 eV without RPBE)"}, "top_above_the_free_molecule_eV": {"rev-vdW-DF2": -2.78, "r²SCAN+rVV10": -2.91, "optB88-vdW": -2.84, "RPBE": -0.58, "range": "2.33 eV, 102% of their mean size (0.13 eV without RPBE)", "signs": "agree"}, "reaction_energy_eV": {"rev-vdW-DF2": -0.9, "r²SCAN+rVV10": -0.91, "optB88-vdW": -0.98, "RPBE": -1.3, "range": "0.40 eV, 39% of their mean size (0.08 eV without RPBE)", "signs": "agree"}, "rates": {"about": "By transition-state theory, at kT/h over the highest in free energy of the top and the two sides, with no tunnelling, diffusion or count of equivalent paths. Where two fragments meet, a constant is per site, and is to be multiplied by both coverages. The adsorbate's atoms vibrate harmonically on a rigid slab, with imaginary modes and those under 50 cm⁻¹ raised to that, which understates the entropy of what is loosely bound.", "°C": [200, 300, 400], "forward": {"rev-vdW-DF2_zero_point_change_to_the_top_eV": -0.02, "rev-vdW-DF2_prefactor_over_the_top_at_300_°C_per_s": "1.7e+13", "log10_rate_constant_per_s": {"rev-vdW-DF2": [7.9, 8.9, 9.6], "r²SCAN+rVV10": [6.6, 7.8, 8.7], "optB88-vdW": [8.2, 9.1, 9.7], "RPBE": [10.0, 10.6, 11.0], "range": [3.4, 2.8, 2.3], "range_without_RPBE": [1.6, 1.3, 1.0]}}, "backward": {"rev-vdW-DF2_zero_point_change_to_the_top_eV": 0.0, "rev-vdW-DF2_prefactor_over_the_top_at_300_°C_per_s": "6.9e+11", "log10_rate_constant_per_s": {"rev-vdW-DF2": [-3.2, -0.6, 1.2], "r²SCAN+rVV10": [-4.6, -1.8, 0.2], "optB88-vdW": [-3.8, -1.1, 0.8], "RPBE": [-5.4, -2.4, -0.3], "range": [2.2, 1.8, 1.5], "range_without_RPBE": [1.4, 1.2, 1.0]}}, "from_the_gas": {"about": "Of an ideal gas that is trapped at every collision, and then either leaves or takes this step, on 15 sites a nm².", "collisions_per_site_and_s_at_10_Pa": [5600.0, 5100.0, 4700.0], "log10_chance_per_collision": {"rev-vdW-DF2": [0.0, 0.0, 0.0], "r²SCAN+rVV10": [0.0, 0.0, 0.0], "optB88-vdW": [0.0, 0.0, 0.0], "RPBE": [-2.6, -3.5, -4.1], "range": [2.6, 3.5, 4.1], "range_without_RPBE": [0.0, 0.0, 0.0]}}}, "in_rev-vdW-DF2": {"apart": {"Ti(N(CH3)2)2Cl2*": "Ti to 3 Si and 2 Ti; N to 1 Ti; C to 1 Ti; N to 1 Si; Cl to 1 Ti", "Ti(N(CH3)2)2Cl*": "Ti to 3 Si and 2 Ti; N to 1 Ti (×2)", "Cl*": "Cl to 1 Ti"}, "along_the_path": {"before": {"eV_against_the_top_on_the_structures_mesh": -0.11, "parting_Ti1–Cl20_Å": 2.6, "bonded": "Ti to 3 Si and 2 Ti; N to 1 Ti; Cl to 2 Ti; Cl to 1 Ti"}, "top": {"eV_against_the_top_on_the_structures_mesh": 0.0, "parting_Ti1–Cl20_Å": 2.82, "bonded": "Ti to 3 Si and 2 Ti; N to 1 Ti; Cl to 1 Ti (×2)"}, "after": {"eV_against_the_top_on_the_structures_mesh": -0.41, "parting_Ti1–Cl20_Å": 4.83, "bonded": "Ti to 3 Si and 2 Ti; N to 1 Ti; Cl to 1 Si and 1 Ti; Cl to 1 Ti"}}, "at_the_top": {"bonds_to_the_slab_Å": {"Ti1–Si(s)": [2.67, 2.84, 3.06], "Ti1–Ti(s)": [3.07, 3.12], "N15–Ti(s)": [2.11], "Cl20–Ti(s)": [2.66], "Cl21–Ti(s)": [2.34]}, "own_bonds_Å": {"Ti1–N6": 1.89, "C2–N6": 1.44, "Ti1–C7": 2.51, "N6–C7": 1.45, "Ti1–N15": 2.21, "C11–N15": 1.49, "N15–C16": 1.48, "Ti1–Cl20": 2.82, "Ti1–Cl21": 2.54}, "bader_charge_e": -0.64, "bader_charges_e": {"Ti1": 1.62, "C2": 0.35, "N6": -1.06, "C7": 0.3, "C11": 0.29, "N15": -1.16, "C16": 0.29, "Cl20": -0.67, "Cl21": -0.65}, "work_function_eV": {"clean": 4.38, "with_it": 3.86}, "d_band_centre_of_the_bonded_atoms_when_clean_eV": 1.04, "largest_move_of_a_slab_atom_Å": 0.29, "wavenumbers_cm-1": "25 53 60 80 90 109 139 141 159 165 174 178 188 198 224 252 257 272 280 294 322 337 344 352 416 501 547 880 887 992 1040 1042 1066 1072 1093 1115 1158 1186 1236 1370 1382 1387 1406 1413 1415 1416 1429 1433 1436 1451 1479 2804 2861 2870 2889 2898 2900 2917 2929 2933 3000 3033 3065", "structure_Å": "Ti1 0.00 0.00 1.84; C2 -1.74 2.17 3.44; H3 -2.52 1.87 4.17; H4 -2.23 2.54 2.53; H5 -1.17 3.01 3.90; N6 -0.87 1.07 3.13; C7 -0.23 0.49 4.29; H8 0.42 1.21 4.81; H9 -0.97 0.08 5.01; H10 0.43 -0.37 4.02; C11 -2.61 -1.30 2.81; H12 -3.01 -0.39 2.36; H13 -2.44 -1.11 3.89; H14 -3.37 -2.09 2.73; N15 -1.34 -1.73 2.16; C16 -0.88 -2.90 2.94; H17 0.03 -3.33 2.53; H18 -1.66 -3.68 2.94; H19 -0.70 -2.62 3.99; Cl20 2.08 -1.90 1.95; Cl21 2.15 1.27 2.34; Si(s) 0.61 -0.73 -0.66; Si(s) -2.00 0.41 -0.45; Si(s) -0.40 2.21 0.10; Ti(s) 2.23 1.16 0.00; Ti(s) -1.49 -2.02 0.07; Ti(s) 3.09 -1.81 -0.51"}}, "doubts": ["Some of these results are doubtful; see the notes after them."], "notes_on_the_results": {"doubts": ["On a rigid slab the saddle has no imaginary mode, so its lowest one is left out of the rates.", "On PET-MAD the molecule broke as it landed in 18 of 112 tries, so it probably also has a faster way to split than this one."]}, "run_times": ["a search for a fragment's poses with the learned potential PET-MAD (93 atoms): 1,150 s on 16 vCPUs (AMD EPYC).", "a search for a step's saddles with the learned potential PET-MAD (93 atoms): 1,239 s on 16 vCPUs (Intel Xeon).", "rev-vdW-DF2 search for a saddle and its ends in our DFT code, with the learned potential PET-MAD choosing the steps, 2 runs (93 atoms): 438 to 655 s each on 16 vCPUs (AMD EPYC).", "rev-vdW-DF2 relaxation of a slab in our DFT code (72 atoms): 31 s on 16 vCPUs (AMD EPYC).", "rev-vdW-DF2 single point on a slab in our DFT code, with a search for lower electronic states, 3 runs (72 to 93 atoms): 14 to 423 s each on 16 vCPUs (AMD EPYC, Intel Xeon).", "r²SCAN+rVV10 single point on a slab in our DFT code, with a search for lower electronic states, 2 runs (72 to 93 atoms): 104 to 337 s each on 16 vCPUs (AMD EPYC, Intel Xeon).", "optB88-vdW single point on a slab in our DFT code, with a search for lower electronic states, 2 runs (72 to 93 atoms): 31 to 82 s each on 16 vCPUs (AMD EPYC).", "RPBE single point on a slab in our DFT code, with a search for lower electronic states, 2 runs (72 to 93 atoms): 31 to 40 s each on 16 vCPUs (AMD EPYC, Intel Xeon).", "searches for saddles and their ends with a learned potential, and not DFT (93 atoms): 16 s on one shared H100.", "rev-vdW-DF2 force constants of an adsorbate by finite differences in our DFT code, 4 runs (93 atoms): 484 to 1,055 s each on 16 vCPUs (AMD EPYC, Intel Xeon)."]}